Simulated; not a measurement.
{"formula": "SrMgCoF6", "space_group": "P-31c", "property": "band gap", "method": {"name": "HSE06, without phonons or spin–orbit coupling", "program": "dft", "known_error": "In our tests on 44 magnetic insulators of 3d metals, HSE06 missed the measured gap, mostly an edge of absorption, by 0.7 eV on average, and was usually too wide."}, "notes": ["The least direct gap is taken within one spin.", "Excitations within a partly filled d shell can absorb light far below this gap.", "The remaining notes are on the crystal's structure and ground state.", "r²SCAN+U can choose the wrong magnetic order, or give one to a crystal that really has none."], "caution": "The crystal's structure or ground state is in some doubt; see the notes after the results.", "structure": {"cell": {"a": 5.3, "c": 10.347}, "sites": [["Sr", "2b", 0, 0, 0], ["Mg", "2c", "1/3", "2/3", 0.25], ["Co", "2d", "2/3", "1/3", 0.25], ["F", "12i", 0.0083, 0.3667, 0.1446]], "relaxed_in": "r²SCAN+U (U = 2.3 eV on Co)", "starting_structure": "a calculated one from the Alexandria database"}, "values": {"band_gap_eV": 5.23, "gap_type": "indirect, but nearly direct", "valence_top_at": "M", "conduction_bottom_at": "Γ", "least_direct_gap_eV": 5.24, "least_direct_gap_at": "M", "sizes_of_the_largest_moments_within_atomic_spheres_μB": {"Co": 2.66}}, "ground_state": {"method": "r²SCAN+U", "program": "dft", "energy_above_hull_meV_per_atom": 25, "band_gap_eV": 4.08, "magnetic_order": "ferromagnetic", "kind_of_order_is_decided_in_this_method": false}, "notes_on_the_results": {"notes": ["Both edges belong to the minority spin.", "The remaining notes are on the crystal's structure and ground state.", "The magnetic order is undecided, since the lowest states are too close to rank with confidence."]}, "run_times": {"this_property": ["HSE06 single point with band energies (18 atoms, 32 k-points, bands at 1 k-point, spin-polarised): 38 s on 16 vCPUs (AMD EPYC)."]}}